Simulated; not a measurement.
{"formula": "TlAgCd2Cl8", "space_group": "P2/m", "property": "effective masses", "method": {"name": "r²SCAN+rVV10 without spin–orbit coupling or phonons, as the bare bands' conductivity masses, averaged over each edge's carriers at 300 K", "program": "The DFT code and BoltzTraP2 26.3.1"}, "notes": ["A carrier's mass is the harmonic mean over directions.", "The distance to the next band is the least at one k-point, among the states within 0.1 eV of the edge.", "Values are capped at 50 mₑ. A heavier mass is only rough, and the interpolation's noise can make it far too light.", "Coordinates of k are in the reciprocal axes of the conventional cell.", "The remaining notes are on the crystal's structure and ground state.", "r²SCAN+rVV10 puts Cu's and Ag's filled d levels too high, so such a compound's gap is typically 1 to 2 eV too narrow, and can close."], "caution": "Some of these results are doubtful; see the notes after them.", "values": {"electron_mass_mₑ": 0.66, "electron_masses_by_direction_mₑ": {"at 6° from [10−1]": 0.54, "along b": 0.71, "at 9° from [101]": 0.79}, "electron_density_of_states_mass_mₑ": 0.63, "effective_density_of_conduction_states_at_300_K_per_cm3": 1.3e+19, "conduction_bottom_at": "Γ", "distance_to_the_next_conduction_band_eV": 2.84, "hole_mass_mₑ": 1.7, "hole_masses_by_direction_mₑ": {"along [10−1]": 0.64, "along b": 5.5, "at 4° from [101]": "over 50"}, "hole_density_of_states_mass_mₑ": 5.9, "effective_density_of_valence_states_at_300_K_per_cm3": 3.6e+20, "valence_top_at": "near k = (0.23, 0.5, −0.25)", "distance_to_the_next_valence_band_eV": 0.01}, "structure": {"cell": {"a": 5.993, "b": 7.779, "c": 6.391, "beta": 90.41}, "sites": [["Tl", "1a", 0, 0, 0], ["Ag", "1b", 0, 0.5, 0], ["Cd", "2l", 0.5, 0.2556, 0.5], ["Cl", "2m", 0.2565, 0, 0.649], ["Cl", "2n", 0.264, 0.5, 0.6542], ["Cl", "4o", 0.2464, 0.2399, 0.1529]], "relaxed_in": "r²SCAN+rVV10", "starting_structure": "a calculated one from the Alexandria database"}, "ground_state": {"method": "r²SCAN+rVV10", "program": "dft", "energy_above_hull_meV_per_atom": 26, "magnetic_order": "none"}, "notes_on_the_results": {"notes": ["Holes, whose edge lies at a point near k = (0.23, 0.5, −0.25): 0.64 mₑ along [10−1], 5.53 along b and 58 at 4° from [101], with a harmonic mean of 1.69. Their density-of-states mass, with all bands and valleys, is 5.88 mₑ. At the edge's own wavevector, the next band lies 0.35 eV lower. Among the states within 0.1 eV of the edge, that vertical distance falls to about 0.01 eV.", "The gap of these bands, 0.76 eV, is well under HSE06's with spin–orbit coupling, 1.65, so their edges may be other states than the real ones, or have other shapes."], "on_the_method": {"known_error": "These bands' gap is far from HSE06's, which our tests don't cover, and a light band's mass can then be off by a factor of two or more."}}, "run_times": {"this_property": ["r²SCAN+rVV10 single point with band energies, 5 runs (12 atoms, 72 k-points): from 11 s (bands at 62 k-points) to 30 s (bands at 320 k-points) on 16 vCPUs (Intel Xeon), summing to 1.7 min.", "r²SCAN+rVV10 single point with band energies (12 atoms, 72 k-points, bands at 1 k-point): 20 s on 4 vCPUs (Intel Xeon).", "BoltzTraP2, band interpolation and Boltzmann transport (12 atoms, 3 bands, 590 irreducible k-points): 4 s on 4 vCPUs (AMD EPYC).", "Together these used 29 vCPU-minutes."]}}